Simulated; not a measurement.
{"formula": "C16H18N2Zn", "space_group": "P-1", "property": "relaxed structure and formation energy", "method": {"name": "r²SCAN+rVV10", "program": "dft", "known_error": "On molecular and organic crystals with hydrogen in our tests, none with a Hubbard U, it put 14 formation energies 0.1 eV per atom below their measured enthalpies, and made volumes 5% too small, on average. Its competing phases and elements may have used any of our builds. Put on one zero, their energies agreed within 0.13 meV per atom in nine of ten, but about one magnetic run in fifty ended in another state."}, "notes": ["The hull is built from a list of measured and predicted phases of these elements, in the same method. Most of those were relaxed by a learned potential and then loosely by DFT, which in a few left the potential's cell as it was.", "The formation energy leaves out zero-point energy, which matters with so much hydrogen.", "The cohesive energy is relative to free atoms, and not to free molecules.", "An organic compound can lie far above the hull and still keep, since its bonds change only over high barriers.", "The groups are judged by their atoms' distances, and leave out bonds to metals.", "A label such as N1 counts that element's sites, in the structure's order.", "Our list of phases has no other structure of this formula, so none was compared."], "caution": "Some of these results are doubtful; see the notes after them.", "structure": {"cell": {"a": 7.476, "b": 9.837, "c": 10.647, "alpha": 67.44, "beta": 74.76, "gamma": 77.86}, "sites": [["N", "2i", 0.1503, 0.2311, 0.0186], ["N", "2i", 0.246, 0.4279, 0.7684], ["H", "2i", 0.0075, 0.074, 0.3624], ["H", "2i", 0.044, 0.0337, 0.1408], ["H", "2i", 0.1093, 0.304, 0.3567], ["H", "2i", 0.1408, 0.6966, 0.3868], ["H", "2i", 0.1204, 0.1457, 0.5916], ["H", "2i", 0.1437, 0.534, 0.3564], ["H", "2i", 0.2264, 0.4894, 0.1282], ["H", "2i", 0.2377, 0.8617, 0.9628], ["H", "2i", 0.2824, 0.4821, 0.5577], ["H", "2i", 0.351, 0.6203, 0.3007], ["H", "2i", 0.3625, 0.6145, 0.9362], ["H", "2i", 0.3543, 0.0528, 0.5398], ["H", "2i", 0.4187, 0.7754, 0.0685], ["H", "2i", 0.4234, 0.7141, 0.499], ["H", "2i", 0.4079, 0.9934, 0.3395], ["H", "2i", 0.4159, 0.8627, 0.2598], ["H", "2i", 0.4627, 0.7798, 0.6945], ["H", "2i", 0.5098, 0.9658, 0.8418], ["Zn", "2i", 0.1323, 0.2284, 0.8258], ["C", "2i", 0.0648, 0.1559, 0.2656], ["C", "2i", 0.0829, 0.1335, 0.1417], ["C", "2i", 0.1201, 0.2837, 0.2617], ["C", "2i", 0.1396, 0.7335, 0.1744], ["C", "2i", 0.1886, 0.3863, 0.1343], ["C", "2i", 0.2015, 0.357, 0.0139], ["C", "2i", 0.1987, 0.6415, 0.31], ["C", "2i", 0.2675, 0.4616, 0.8742], ["C", "2i", 0.2607, 0.1042, 0.6118], ["C", "2i", 0.2707, 0.792, 0.0636], ["C", "2i", 0.3013, 0.5168, 0.6381], ["C", "2i", 0.3135, 0.1143, 0.7187], ["C", "2i", 0.3468, 0.5877, 0.8504], ["C", "2i", 0.3795, 0.6449, 0.6061], ["C", "2i", 0.4024, 0.6805, 0.7149], ["C", "2i", 0.5091, 0.053, 0.7399]], "relaxed_in": "r²SCAN+rVV10", "before_relaxation": {"source": "a measured one from the Crystallography Open Database", "space_group": "P-1", "cell": {"a": 7.651, "b": 10.128, "c": 10.866, "alpha": 67.9, "beta": 73.65, "gamma": 78.54}, "sites": [["N", "2i", 0.1509, 0.2339, 0.0111], ["N", "2i", 0.2445, 0.4304, 0.767], ["H", "2i", 0.031, 0.0847, 0.3351], ["H", "2i", 0.056, 0.0477, 0.1322], ["H", "2i", 0.119, 0.2933, 0.3361], ["H", "2i", 0.146, 0.68, 0.374], ["H", "2i", 0.149, 0.1434, 0.5915], ["H", "2i", 0.153, 0.543, 0.3479], ["H", "2i", 0.215, 0.4677, 0.1242], ["H", "2i", 0.244, 0.8433, 0.9792], ["H", "2i", 0.285, 0.4954, 0.5695], ["H", "2i", 0.333, 0.6154, 0.3012], ["H", "2i", 0.345, 0.6075, 0.9245], ["H", "2i", 0.347, 0.054, 0.5569], ["H", "2i", 0.394, 0.7677, 0.0681], ["H", "2i", 0.414, 0.6999, 0.514], ["H", "2i", 0.429, 0.998, 0.326], ["H", "2i", 0.435, 0.873, 0.26], ["H", "2i", 0.439, 0.7588, 0.705], ["H", "2i", 0.492, 0.992, 0.83], ["Zn", "2i", 0.1289, 0.2345, 0.818], ["C", "2i", 0.0759, 0.1525, 0.2546], ["C", "2i", 0.0908, 0.1346, 0.1324], ["C", "2i", 0.1247, 0.2771, 0.2531], ["C", "2i", 0.1397, 0.7253, 0.179], ["C", "2i", 0.1865, 0.3806, 0.1292], ["C", "2i", 0.1983, 0.356, 0.0098], ["C", "2i", 0.1976, 0.6352, 0.3101], ["C", "2i", 0.2621, 0.4619, 0.8722], ["C", "2i", 0.2649, 0.1035, 0.6134], ["C", "2i", 0.2692, 0.7815, 0.0701], ["C", "2i", 0.3011, 0.52, 0.6398], ["C", "2i", 0.3104, 0.1186, 0.7163], ["C", "2i", 0.3367, 0.585, 0.8517], ["C", "2i", 0.3755, 0.6444, 0.6118], ["C", "2i", 0.3928, 0.6771, 0.7197], ["C", "2i", 0.4977, 0.0572, 0.7412]]}}, "values": {"formation_energy_eV_per_atom": 0.021, "energy_above_hull_meV_per_atom": 215, "cohesive_energy_eV_per_atom": 4.75, "band_gap_eV": 1.76, "gap_is_direct": false, "least_direct_gap_eV": 1.81, "density_g_per_cm3": 1.46, "volume_Å3_per_atom": 9.36, "magnetic_order": "none", "covalent_groups_of_non_metals_per_formula_unit": {"C10H8N2": 1, "C3H5": 2}, "dimensions_of_bonding": 0, "is_polar": false, "nearest_neighbours_Å": {"H–C": 1.08, "N–C": 1.33, "C–C": 1.34, "Zn–C": 1.98}, "neighbours": {"N1 and N2": "2 C at 1.33 to 1.35 Å (119° apart) and 1 Zn at 2.10 to 2.11 Å", "H1, H2, H3, H4, H5, H6, H7, H8, H9, H10, H11, H12, H13, H14, H15, H16, H17 and H18": "1 C at 1.08 to 1.10 Å", "Zn": "2 C at 1.98 and 1.99 Å and 2 N at 2.10 and 2.11 Å [ZnC₂N₂, with angles of 78 to 125°]", "C1, C3, C5, C13, C14 and C15": "1 H at 1.08 Å and 2 C at 1.39 Å (C–C–C 118 to 119°)", "C2 and C11": "1 H at 1.08 Å, 1 N at 1.33 to 1.34 Å and 1 C at 1.39 Å (N–C–C 122 to 123°)", "C4": "2 C at 1.34 and 1.50 Å (119° apart) and 1 Zn at 1.99 Å", "C6 and C8": "1 N at 1.35 Å and 2 C at 1.39 to 1.47 Å", "C7 and C16": "3 H at 1.10 Å and 1 C at 1.50 Å", "C9 and C10": "2 H at 1.09 to 1.10 Å (115° apart) and 1 C at 1.34 Å", "C12": "2 C at 1.34 and 1.50 Å (119° apart) and 1 Zn at 1.98 Å"}, "lowest_mixture_of_other_formulas": [{"formula": "CH4", "space_group": "I-43m", "share_of_atoms": 0.473, "formation_energy_eV_per_atom": -0.258, "structure_is_from": "the Materials Project"}, {"formula": "C", "share_of_atoms": 0.338}, {"formula": "Zn(NH2)2", "space_group": "I4_1/acd", "share_of_atoms": 0.189, "formation_energy_eV_per_atom": -0.384, "structure_is_from": "the Materials Project"}], "energy_above_that_mixture_meV_per_atom": 215}, "measured": ["Measured at 143 K: a = 7.651 Å, b = 10.128 Å, c = 10.866 Å, α = 67.90°, β = 73.65° and γ = 78.54° (Journal of the American Chemical Society, 2006; COD 4110525). The relaxed volume is 7.0% smaller. In the measured cell, the relaxed fractional coordinates put every atom but H within 0.14 Å of its measured place, and every H within 0.30 Å. A measured place of H is often rough, above all where it was found with X-rays, which hardly see H and put it too near the atom that it is bonded to."], "notes_on_the_results": {"notes": ["DFT reaches this structure both by itself and after a learned potential has taken the relaxation's first steps. No distortion of lower symmetry was looked for, except any that an order of spins or orbitals brings, so the crystal may be unstable against one.", "Its volume ends 7% smaller than in the measured structure from which it began. The calculation leaves out thermal and zero-point expansion.", "The strongest bonds, judged by their lengths, form separate ZnC₁₆N₂H₁₈ groups, and the shortest contact between those is H–H at 2.30 Å. Between atoms other than H it is C–C at 3.41 Å.", "The formation energy is relative to N₂ molecules, H₂ molecules, hcp Zn and graphite.", "No moments survive from a start with parallel spins.", "The band gap is indirect, from the zone-boundary point k = (0.5, 0.5, 0.5) to the zone-boundary point k = (0.5, 0, 0). The least direct gap lies at the zone-boundary point k = (0.5, 0, 0). Here k is in the reciprocal axes of the conventional cell.", "In our tests on crystals of molecules, so narrow a gap in r²SCAN+rVV10 was typically 25 to 40% narrower than HSE06's, which may itself be too narrow."]}, "run_times": {"relaxation_and_ground_state": ["The learned potential PET-MAD, first guess at the structure, which DFT may not use (74 atoms): 41 s on 4 vCPUs (Intel Xeon).", "r²SCAN+rVV10 single point, 2 runs (74 atoms, 12 k-points, spin-polarised): 17 to 19 s each on 16 vCPUs.", "r²SCAN+rVV10 relaxation, 5 runs (74 atoms): from 11 s (12 k-points, 2 steps) to 33 s (12 k-points, 14 steps) on 16 vCPUs (AMD EPYC), summing to 2.0 min.", "r²SCAN+rVV10 single point with band energies, 3 runs (74 atoms, 12 k-points): from 11 s (bands at 15 k-points) to 27 s (bands at 67 k-points) on 16 vCPUs (AMD EPYC), summing to 62 s.", "Together these used 61 vCPU-minutes."]}}